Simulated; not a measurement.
{"formula": "Ca2OsO6", "space_group": "P4_2/mnm", "property": "refractive index and optical absorption", "method": {"name": "r²SCAN by independent particles, moved to HSE06's gap, without excitons, local fields, phonons or spin–orbit coupling", "program": "dft", "known_error": "In our tests on 54 crystals with direct gaps over 1.2 eV, it missed the refractive index measured below the gap by 3% on average, while Abbe numbers were about a quarter too high, and absorption near the edge was often only half the measured."}, "notes": ["If p, d or f levels of Os form a band edge, spin–orbit coupling mixes them, which can brighten a weak or forbidden transition, though not one that parity forbids.", "The onsets share the error of HSE06's gap. In our tests on 13 compounds of Ru, Rh or Os without moments, to which it gave under 2.3 eV, HSE06's gap was always wider than the measured one, by 0.35 eV on average.", "The remaining notes are on the crystal's structure and ground state.", "The gap in r²SCAN is typically 20 to 30% too narrow, by our tests."], "caution": "Some of these results are doubtful; see the notes after them.", "structure": {"cell": {"a": 5, "c": 9.883}, "sites": [["Ca", "4e", 0, 0, 0.3319], ["Os", "2a", 0, 0, 0], ["O", "4f", 0.2605, 0.2605, 0], ["O", "8j", 0.3194, 0.3194, 0.3649]], "relaxed_in": "r²SCAN", "starting_structure": "a calculated one from the Open Quantum Materials Database"}, "values": {"refractive_index_at_long_wavelengths": 2.46, "electronic_permittivity": 6.03, "refractive_index_at_589_nm": 2.85, "refractive_index_at_589_nm_by_polarisation": {"across c": 2.9, "along c": 2.73}, "birefringence_at_long_wavelengths": 0.06, "birefringence_at_589_nm": 0.178, "abbe_number": null, "onset_of_direct_absorption_at_1_per_μm_eV": 2.32, "onset_above_band_gap_eV": 0.31, "onset_of_direct_absorption_at_10_per_μm_eV": 2.53, "direct_absorption_at_589_nm_per_μm": 0.0092, "efficiency_of_an_ideal_solar_cell_0.5_μm_thick_by_direct_absorption_percent": 13.9}, "ground_state": {"method": "r²SCAN", "program": "dft", "energy_above_hull_meV_per_atom": 0, "magnetic_order": "none"}, "notes_on_the_results": {"notes": ["Every transition is moved up by 0.84 eV, which makes the least direct gap 2.02 eV, as in HSE06. That is also its band gap.", "The transition across r²SCAN's least direct gap, at Γ, is forbidden or nearly so: its Kane energy 2|p|²/m is under 0.01 eV. The first transition at that point whose mean Kane energy is 1 eV or more lies 1.04 eV higher.", "Direct absorption that is under 1 per μm, but can still matter in a thick piece, begins at the least direct gap of 2.02 eV.", "The polarisations' onsets lie close together: their spread, from where one reaches 1 per μm to where all do, is 0.03 eV.", "Up to 9 eV, the mean ε₂, smoothed by 0.1 eV, has peaks of 15 at 3.7 eV and 3.2 at 5.4 eV.", "Light of 589 nm lies above the direct gap, so the index there is the real part of a complex one, which we haven't tested and which can change fast with the wavelength. The mean index rises by 0.3713 from 656 to 486 nm, for an Abbe number of 5.0, which doesn't count, since the crystal absorbs at or near those wavelengths.", "Sunlight (AM1.5G) offers 14.2 mA/cm² above the band gap of 2.02 eV, of which a film 500 nm thick on a mirror, with no reflection at its front, absorbs 8.8. With only the radiative loss of a perfect absorber with that gap, a film's efficiency would be 13.9%.", "Spin–orbit coupling, which is left out, narrows the least direct gap by 0.09 eV, and may move the onsets by as much."]}, "run_times": {"this_property": ["HSE06 single point (18 atoms, 64 k-points): 19 s on 16 vCPUs (AMD EPYC).", "r²SCAN single point with independent-particle optics (18 atoms, 64 k-points, 156 bands, k·p interpolation between the k-points): 47 s on 4 vCPUs (AMD EPYC).", "r²SCAN single point with independent-particle optics (18 atoms, 64 k-points, 1 k-point for the optics, 54 empty bands): 14 s on 4 vCPUs (AMD EPYC).", "Together these used 9.1 vCPU-minutes."]}}